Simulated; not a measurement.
{"formula": "K5U2O4F9", "space_group": "C2/c", "property": "band gap", "method": {"name": "HSE06, without phonons or spin–orbit coupling, but for the values that name the coupling", "program": "dft", "known_error": ""}, "notes": ["The change that spin–orbit coupling makes to the gap is from HSE06 made self-consistent with it.", "HSE06's band edges weren't searched for again with the coupling, so its gap with that may really be narrower.", "Coordinates of k are in the reciprocal axes of the conventional cell."], "caution": "The crystal's structure or ground state is in some doubt; see the notes after the results.", "structure": {"cell": {"a": 19.697, "b": 6.09, "c": 11.56, "beta": 101.57}, "sites": [["K", "4c", 0.25, 0.25, 0], ["K", "8f", 0.0223, 0.2459, 0.9173], ["K", "8f", 0.1809, 0.2566, 0.633], ["U", "8f", 0.1126, 0.2405, 0.284], ["O", "8f", 0.0801, 0.4964, 0.7216], ["O", "8f", 0.1437, 0.0231, 0.8476], ["F", "4e", 0, 0.0825, 0.25], ["F", "8f", 0.0659, 0.3272, 0.4404], ["F", "8f", 0.089, 0.0667, 0.1087], ["F", "8f", 0.198, 0.3904, 0.4195], ["F", "8f", 0.2043, 0.2949, 0.1971]], "relaxed_in": "r²SCAN", "starting_structure": "a calculated one from the Materials Project"}, "values": {"band_gap_eV": 5.16, "gap_type": "direct", "valence_top_at": "zone-boundary point k = (1, 0, 0)", "conduction_bottom_at": "zone-boundary point k = (1, 0, 0)", "least_direct_gap_eV": 5.16, "band_gap_with_spin_orbit_eV": 4.74, "least_direct_gap_with_spin_orbit_eV": 4.74}, "ground_state": {"method": "r²SCAN", "program": "dft", "energy_above_hull_meV_per_atom": 0, "band_gap_eV": 3.09, "band_gap_with_spin_orbit_eV": 2.69, "magnetic_order": "none"}, "notes_on_the_results": {"notes": ["The conduction bands are as low at Γ, to within 0.01 eV.", "A uranyl group also absorbs light from about 2.5 eV (Skrodzki et al., 2018, Sci. Rep. 8, 11629), by an excitation within the group, which a band gap leaves out.", "The remaining notes are on the crystal's structure and ground state.", "Learned potentials relaxed some other structures of this formula and put them higher, and DFT didn't calculate them, so one may still be lower.", "The ground state's band edges weren't searched for again with spin–orbit coupling, so its gap with that may be too wide."]}, "run_times": {"this_property": ["HSE06 single point with band energies, 2 runs (40 atoms, 9 k-points): 3.1 min (bands at 1 k-point) and 6.2 min (bands at 5 k-points) on 16 vCPUs (AMD EPYC).", "HSE06+SOC single point with band energies (40 atoms, 9 k-points, bands at 1 k-point): 2.2 h on 8 vCPUs (AMD EPYC).", "Together these used 20 vCPU-hours."]}}